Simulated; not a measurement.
{"material": "amorphous SiO₂/largely crystalline HfO₂ with an oxide layer of 50% Lu and 50% Mg", "family": "dipole layers between amorphous silica and largely crystalline hafnia", "design": {"dopant": "Mg", "codopant": "Lu", "share": 50}, "added_cations_1e14_per_cm2": {"Lu": 3.63, "Mg": 3.63}, "method": "Learned potentials made this structure. NEP89 quenched the two films, and PET-MAD relaxed them, and then, with every mass set to 25 u, melted the middle of the stack at 5000 K, held it at 3200 K for 4.5 ps, cooled it to 1400 K in 9 ps and then to 100 K, and relaxed it. r²SCAN at 500 eV (PAW, Γ point, dipole correction) then relaxed it for up to 12 steps, towards 0.12 eV/Å. Atoms tagged 0 stayed where the potentials put them, and those tagged 2 moved as one body. The undoped stacks' and crystalline oxides' values were calculated beforehand in the DFT code, with the same PAW files. A threshold shift is the vacuum step of a blank, which is the same stack with a layer of HfO₂, less this stack's.", "check_against_measurements": "This method missed its check: for six elements, differences between mean shifts were 0.32 V off, where 0.25 was allowed and predicting no change gives 0.44. That supports a large change's direction, and not its size. The other quantities are unchecked. No measured shift was compared for Lu.", "limits": "There is no silicon channel, gate metal or fixed charge, and the layer was put at the interface by hand. The potentials have no explicit long-range electrostatics. PET-MAD's energies favour large dipoles more than r²SCAN's do, so it probably exaggerates differences between layers. The slab's free faces can set its gap. The melt's height is fixed by an assumed volume for each oxide, which the added thickness mostly repeats.", "note": "This is one small glass. Its step scatters from glass to glass by 0.6 to 1.2 V, depending on the layer, so only the mean of many is a prediction. A state's shares are as the DFT code divides it among the atoms, and another division would give other shares.", "zero_of_the_shifts": "The blank only adds HfO₂ to HfO₂, which should shift nothing, yet its vacuum step lies 0.26 ± 0.05 V from that of the stack with no layer, for an unknown cause. So the zero of these shifts is unsure by about that much, and those from the blank were mostly more negative than the measured ones.", "threshold_shift_of_all_cells_V": {"mean": -0.289, "standard_error": 0.077, "cells": 128, "mean_from_the_stack_with_no_layer": -0.025}, "r2SCAN": {"vacuum_step_hafnia_less_silica_eV": -1.016, "slab_gap_eV": 4.468, "highest_filled_state_shares": {"O": 0.95, "Si": 0.0, "Hf": 0.04, "Lu": 0.01, "Mg": 0.0}, "lowest_empty_state_shares": {"O": 0.59, "Si": 0.05, "Hf": 0.18, "Lu": 0.09, "Mg": 0.09}, "threshold_shift_V": -0.508, "largest_force_left_eV_per_angstrom": 0.088, "dopants": {"Lu": {"effective_coordination_number": 4.44, "oxygen_bond_angstrom": 2.158, "share_of_its_oxygens_on_Si": 0.41, "share_of_its_oxygens_on_Hf": 0.59}, "Mg": {"effective_coordination_number": 4.15, "oxygen_bond_angstrom": 2.01, "share_of_its_oxygens_on_Si": 0.67, "share_of_its_oxygens_on_Hf": 0.53}}, "Si_O_Si_bridges": 40, "oxygens_on_one_Si": 16, "O_O_bonds": 0}, "structure_from_the_learned_potentials": {"cell_angstrom": [10.5, 10.5, 29.0], "elements": "O Si Si O O O Si O O O O Si O Si Si O Si Si O O O Si Si O O O O O O O O O Si O O O Si Si O O O Si O O O O Si O Si O Si O O O O Si O O Si Si O O Si Si O O Si O Si O O O Hf O O Hf O O Hf O O O Hf Hf Hf O O Hf O O Hf O O Hf O O O Hf O O O O O O Hf Hf O O O O O O O O O O O Hf Hf O O O O O O Hf Hf O O Hf O O Hf Hf Hf O O O O Hf O Hf Hf Hf Lu O Lu O Mg Lu Mg O O O O Lu Mg O O Mg O O", "tags": "110111100111101011111011101101111001010000000011000001100111110010010000122122112221122122111222111111122111211212221221112122122211222221111221111111111111111111", "positions_angstrom": [[1.447, 2.394, 9.639], [1.622, 7.932, 9.518], [0.545, 3.571, 9.018], [1.056, 2.241, 12.196], [0.046, 4.549, 10.256], [9.214, 1.152, 17.966], [5.124, 3.143, 11.052], [4.433, 6.752, 5.432], [5.133, 9.379, 5.927], [0.652, 7.17, 15.909], [4.87, 5.561, 9.653], [9.945, 6.009, 10.641], [8.898, 2.674, 12.529], [8.955, 9.348, 7.068], [8.972, 8.015, 12.365], [5.259, 4.156, 5.487], [1.953, 6.189, 15.449], [6.427, 7.758, 14.194], [2.559, 6.305, 13.886], [5.413, 1.655, 10.489], [4.992, 4.171, 15.064], [8.358, 6.497, 8.322], [3.416, 9.746, 11.135], [5.369, 3.717, 12.533], [3.456, 3.29, 11.006], [4.256, 7.725, 7.869], [8.556, 6.228, 9.87], [9.441, 6.4, 12.135], [6.817, 6.023, 8.245], [8.961, 8.865, 10.934], [9.932, 8.51, 13.514], [9.927, 0.689, 13.774], [5.776, 0.3, 9.673], [9.848, 2.943, 8.044], [9.446, 10.3, 8.282], [3.654, 8.855, 12.413], [4.066, 5.213, 5.866], [2.227, 2.179, 11.058], [5.896, 3.523, 7.898], [5.955, 1.586, 5.972], [10.474, 4.151, 5.755], [6.244, 3.152, 6.352], [1.408, 8.662, 8.105], [2.59, 8.597, 5.864], [10.284, 9.016, 6.143], [8.441, 7.936, 7.642], [5.606, 2.756, 15.534], [9.767, 0.779, 10.916], [6.064, 0.06, 6.586], [7.864, 3.404, 6.165], [1.165, 8.214, 6.572], [2.559, 4.74, 5.418], [1.379, 4.453, 7.921], [7.356, 0.062, 9.869], [2.978, 0.785, 11.323], [1.242, 4.994, 6.369], [0.971, 6.608, 6.401], [2.583, 6.641, 9.519], [10.056, 1.565, 12.371], [8.942, 10.233, 9.976], [4.805, 9.672, 10.3], [6.462, 3.905, 10.322], [9.262, 3.897, 6.83], [3.867, 6.323, 8.658], [2.114, 9.123, 10.426], [5.434, 0.229, 8.086], [4.122, 8.143, 6.271], [0.316, 7.229, 10.085], [6.134, 4.733, 8.959], [9.126, 5.378, 7.472], [7.634, 10.082, 6.429], [3.843, 5.244, 7.464], [2.286, 4.772, 19.455], [5.646, 7.672, 21.765], [5.645, 10.396, 21.572], [0.436, 2.388, 18.378], [9.146, 7.672, 21.764], [7.398, 5.186, 23.527], [3.577, 8.15, 14.207], [7.464, 1.029, 19.953], [9.148, 10.395, 21.572], [0.395, 2.745, 23.577], [9.146, 3.893, 23.154], [9.119, 5.11, 19.426], [7.508, 2.242, 18.244], [3.895, 5.186, 23.527], [9.144, 2.421, 21.764], [3.888, 7.458, 18.079], [3.895, 7.994, 23.579], [7.396, 2.744, 23.582], [9.241, 10.238, 19.463], [0.388, 1.082, 19.962], [9.354, 3.706, 17.669], [9.147, 9.142, 23.156], [0.396, 7.994, 23.578], [0.397, 10.437, 23.529], [5.348, 6.612, 13.824], [0.493, 7.57, 18.18], [5.506, 6.08, 17.733], [7.183, 7.274, 15.576], [7.426, 6.251, 19.963], [9.159, 6.432, 17.761], [1.946, 0.925, 17.929], [0.395, 5.187, 23.527], [2.147, 3.892, 23.153], [7.695, 8.494, 17.132], [5.506, 8.87, 17.535], [5.852, 0.98, 17.992], [7.396, 10.435, 23.529], [3.986, 8.941, 19.593], [7.364, 3.783, 19.456], [9.148, 5.146, 21.569], [3.962, 6.296, 19.885], [2.147, 10.395, 21.572], [5.647, 5.146, 21.571], [5.647, 2.421, 21.766], [9.682, 9.014, 17.247], [5.647, 3.893, 23.154], [7.396, 6.557, 22.053], [7.565, 9.103, 19.103], [0.378, 3.835, 19.769], [0.363, 9.04, 19.632], [2.147, 2.42, 21.764], [1.259, 4.756, 15.6], [3.896, 2.745, 23.58], [3.896, 1.306, 22.055], [5.723, 5.102, 19.466], [7.397, 7.994, 23.581], [2.145, 5.146, 21.57], [2.146, 9.142, 23.154], [0.231, 6.389, 19.893], [2.189, 8.711, 17.884], [0.395, 6.556, 22.052], [5.647, 9.142, 23.156], [0.395, 1.306, 22.054], [2.146, 7.672, 21.762], [3.896, 10.436, 23.53], [3.9, 0.948, 19.838], [4.159, 3.782, 19.329], [2.212, 10.098, 19.422], [2.294, 9.392, 14.884], [7.395, 1.306, 22.055], [3.896, 6.557, 22.053], [5.664, 10.087, 19.427], [9.722, 5.174, 16.065], [7.543, 10.093, 15.967], [0.292, 9.339, 15.155], [7.435, 8.049, 12.959], [5.519, 10.346, 16.139], [3.775, 2.124, 17.972], [6.29, 5.405, 16.005], [3.337, 6.936, 16.071], [6.784, 2.174, 14.534], [6.357, 3.299, 16.915], [7.992, 4.822, 14.958], [7.418, 3.849, 13.25], [4.188, 5.045, 13.54], [5.436, 9.014, 14.603], [2.072, 3.45, 17.912], [8.136, 0.796, 14.547], [4.542, 1.595, 15.878], [2.091, 6.202, 18.123]]}, "structure_after_r2SCAN": {"cell_angstrom": [10.5, 10.5, 29.0], "elements": "O Si Si O O O Si O O O O Si O Si Si O Si Si O O O Si Si O O O O O O O O O Si O O O Si Si O O O Si O O O O Si O Si O Si O O O O Si O O Si Si O O Si Si O O Si O Si O O O Hf O O Hf O O Hf O O O Hf Hf Hf O O Hf O O Hf O O Hf O O O Hf O O O O O O Hf Hf O O O O O O O O O O O Hf Hf O O O O O O Hf Hf O O Hf O O Hf Hf Hf O O O O Hf O Hf Hf Hf Lu O Lu O Mg Lu Mg O O O O Lu Mg O O Mg O O", "tags": "110111100111101011111011101101111001010000000011000001100111110010010000122122112221122122111222111111122111211212221221112122122211222221111221111111111111111111", "positions_angstrom": [[1.553, 2.453, 9.578], [1.628, 7.902, 9.5], [0.545, 3.571, 9.018], [1.244, 2.304, 12.117], [0.03, 4.53, 10.254], [9.85, 1.251, 17.934], [5.31, 3.079, 11.081], [4.433, 6.752, 5.432], [5.133, 9.379, 5.927], [1.227, 7.25, 15.888], [4.884, 5.571, 9.652], [9.947, 6.005, 10.594], [9.143, 2.801, 12.474], [8.955, 9.348, 7.068], [9.4, 8.142, 12.356], [5.259, 4.156, 5.487], [2.539, 6.278, 15.454], [6.897, 7.912, 14.218], [3.09, 6.436, 13.881], [5.61, 1.57, 10.564], [5.663, 4.33, 15.009], [8.358, 6.497, 8.322], [3.482, 9.72, 11.078], [5.609, 3.669, 12.548], [3.66, 3.242, 10.958], [4.256, 7.725, 7.869], [8.525, 6.216, 9.884], [9.578, 6.474, 12.104], [6.817, 6.023, 8.245], [9.277, 8.964, 10.928], [10.585, 8.473, 13.346], [10.166, 0.679, 13.583], [5.853, 0.233, 9.668], [9.848, 2.943, 8.044], [9.446, 10.3, 8.282], [3.849, 9.015, 12.438], [4.066, 5.213, 5.866], [2.383, 2.205, 10.957], [5.896, 3.523, 7.898], [5.955, 1.586, 5.972], [10.474, 4.151, 5.755], [6.244, 3.152, 6.352], [1.408, 8.662, 8.105], [2.59, 8.597, 5.864], [10.284, 9.016, 6.143], [8.441, 7.936, 7.642], [6.144, 2.88, 15.551], [9.826, 0.932, 10.792], [6.064, 0.06, 6.586], [7.864, 3.404, 6.165], [1.165, 8.214, 6.572], [2.559, 4.74, 5.418], [1.379, 4.453, 7.921], [7.419, -0.096, 9.869], [3.035, 0.758, 11.125], [1.242, 4.994, 6.369], [0.971, 6.608, 6.401], [2.582, 6.608, 9.514], [10.238, 1.648, 12.252], [9.04, 10.277, 9.948], [4.846, 9.598, 10.215], [6.542, 3.899, 10.28], [9.262, 3.897, 6.83], [3.867, 6.323, 8.658], [2.157, 8.992, 10.512], [5.434, 0.229, 8.086], [4.122, 8.143, 6.271], [0.276, 7.174, 9.896], [6.134, 4.733, 8.959], [9.126, 5.378, 7.472], [7.634, 10.082, 6.429], [3.843, 5.244, 7.464], [2.903, 4.896, 19.439], [6.298, 7.778, 21.749], [6.297, 10.502, 21.555], [1.074, 2.5, 18.367], [9.798, 7.778, 21.747], [8.05, 5.292, 23.51], [4.022, 8.323, 14.218], [8.116, 1.164, 19.926], [9.8, 10.501, 21.556], [1.047, 2.851, 23.56], [9.798, 3.999, 23.137], [9.743, 5.219, 19.405], [8.141, 2.345, 18.214], [4.547, 5.292, 23.51], [9.796, 2.527, 21.747], [4.505, 7.565, 18.081], [4.547, 8.1, 23.562], [8.047, 2.85, 23.565], [9.864, 10.359, 19.445], [1.019, 1.19, 19.946], [9.973, 3.801, 17.651], [9.799, 9.248, 23.139], [1.048, 8.1, 23.562], [1.048, 10.543, 23.512], [5.903, 6.772, 13.663], [1.108, 7.683, 18.146], [6.138, 6.199, 17.738], [7.646, 7.369, 15.575], [8.07, 6.364, 19.945], [9.742, 6.519, 17.724], [2.592, 1.038, 17.949], [1.047, 5.293, 23.51], [2.798, 3.998, 23.136], [8.262, 8.55, 17.145], [6.104, 8.97, 17.554], [6.487, 1.069, 17.97], [8.047, 10.541, 23.512], [4.608, 9.044, 19.602], [7.991, 3.897, 19.413], [9.799, 5.252, 21.552], [4.586, 6.413, 19.87], [2.798, 10.501, 21.555], [6.298, 5.252, 21.554], [6.298, 2.527, 21.75], [10.254, 9.08, 17.19], [6.298, 3.999, 23.137], [8.047, 6.663, 22.036], [8.187, 9.228, 19.089], [1.0, 3.937, 19.756], [0.971, 9.15, 19.588], [2.798, 2.527, 21.747], [1.868, 4.834, 15.589], [4.548, 2.851, 23.563], [4.547, 1.412, 22.038], [6.357, 5.207, 19.464], [8.048, 8.1, 23.564], [2.797, 5.252, 21.554], [2.798, 9.248, 23.138], [0.868, 6.493, 19.853], [2.814, 8.806, 17.894], [1.047, 6.662, 22.036], [6.299, 9.249, 23.139], [1.046, 1.412, 22.037], [2.797, 7.779, 21.746], [4.548, 10.542, 23.513], [4.554, 1.048, 19.841], [4.79, 3.907, 19.351], [2.832, 10.198, 19.415], [2.728, 9.522, 14.944], [8.047, 1.413, 22.038], [4.547, 6.663, 22.036], [6.281, 10.188, 19.426], [10.306, 5.243, 16.032], [8.079, 10.122, 15.937], [0.719, 9.38, 15.07], [7.97, 8.438, 13.118], [6.071, 10.468, 16.19], [4.411, 2.249, 18.013], [6.929, 5.492, 16.056], [3.925, 7.045, 16.045], [7.254, 2.244, 14.531], [6.912, 3.406, 16.927], [8.559, 4.891, 14.956], [7.722, 3.997, 13.275], [4.687, 5.196, 13.547], [5.875, 9.148, 14.632], [2.709, 3.568, 17.921], [8.435, 0.74, 14.402], [5.062, 1.749, 15.914], [2.707, 6.301, 18.085]]}, "run_times": ["melt and quench of 2 cells with the learned potential PET-MAD, 64 runs (162 atoms): 2,270 to 4,951 s each on 4 vCPUs (AMD EPYC, Intel Xeon).", "r²SCAN relaxation, 128 runs (162 atoms): 87 to 965 s each on 16 vCPUs (AMD EPYC, Intel Xeon).", "HSE06 single point, 4 runs (162 atoms): 624 to 1,263 s each on 16 vCPUs (AMD EPYC, Intel Xeon)."]}